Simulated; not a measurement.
{"formula": "LiPbRhF6", "space_group": "P-31c", "property": "effective masses", "method": {"name": "r²SCAN without spin–orbit coupling or phonons, as the bare bands' conductivity masses, averaged over each edge's carriers at 300 K", "program": "The DFT code and BoltzTraP2 26.3.1"}, "notes": ["A carrier's mass is the harmonic mean over directions.", "The distance to the next band is the least at one k-point, among the states within 0.1 eV of the edge.", "Spin–orbit coupling on its heavy atoms can change the masses markedly.", "Coordinates of k are in the reciprocal axes of the conventional cell.", "The remaining notes are on the crystal's structure and ground state.", "In our tests on compounds of Rh, Ir, Pd, Pt or Au with oxygen or a halogen, the gap in r²SCAN was typically 30 to 50% narrower than HSE06's, which may itself be too wide."], "caution": "Some of these results are doubtful; see the notes after them.", "structure": {"cell": {"a": 5.24, "c": 10.681}, "sites": [["Li", "2c", "1/3", "2/3", 0.25], ["Pb", "2b", 0, 0, 0], ["Rh", "2d", "2/3", "1/3", 0.25], ["F", "12i", 0.0077, 0.3653, 0.6464]], "relaxed_in": "r²SCAN", "starting_structure": "a calculated one from the Alexandria database"}, "values": {"electron_mass_mₑ": 3.5, "electron_masses_by_direction_mₑ": {"in the ab plane": 4.4, "along c": 2.5}, "electron_density_of_states_mass_mₑ": 10, "effective_density_of_conduction_states_at_300_K_per_cm3": 8.3e+20, "conduction_bottom_at": "near k = (0.25, 0.25, 0.33)", "distance_to_the_next_conduction_band_eV": 0.0, "hole_mass_mₑ": 3.0, "hole_masses_by_direction_mₑ": {"in the ab plane": 4.4, "along c": 1.8}, "hole_density_of_states_mass_mₑ": 4.6, "effective_density_of_valence_states_at_300_K_per_cm3": 2.5e+20, "valence_top_at": "near k = (0.66, −0.33, 0.37)", "distance_to_the_next_valence_band_eV": 0.08}, "ground_state": {"method": "r²SCAN", "program": "dft", "energy_above_hull_meV_per_atom": 9, "magnetic_order": "none"}, "notes_on_the_results": {"notes": ["The gap of these bands, 2.31 eV, is well under HSE06's with spin–orbit coupling, 3.87, but HSE06 can overstate the gaps of such compounds, so either may be the nearer."], "on_the_method": {"known_error": "We have no test on bands as narrow as its electrons' and holes', whose masses depend strongly on the functional, and whose real carriers often hop as small polarons."}}, "run_times": {"this_property": ["r²SCAN single point with band energies, 2 runs (18 atoms, 48 k-points): 11 s (bands at 2 k-points) and 17 s (bands at 35 k-points) on 4 vCPUs (Intel Xeon).", "r²SCAN single point with band energies, 4 runs (18 atoms, 48 k-points): from 12 s (bands at 191 k-points) to 61 s (bands at 320 k-points) on 16 vCPUs (Intel Xeon), summing to 2.4 min.", "BoltzTraP2, band interpolation and Boltzmann transport (18 atoms, 10 bands, 401 irreducible k-points): 7 s on 4 vCPUs (Intel Xeon).", "Together these used 40 vCPU-minutes."]}}